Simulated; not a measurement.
{"formula": "MgGeSb2", "space_group": "I-42d", "property": "orbital make-up of the electronic states", "method": {"name": "r²SCAN+rVV10, with Löwdin's projections of the states", "program": "our DFT code", "known_error": "In our tests on 61 crystals, our DFT code and VASP agreed within 0.05 eV on a centre and 1 point on a share nine times in ten, but another choice of orbitals often changes a share by 10 to 60% of itself, and typically moves a centre by 0.1 eV, or by 0.3 for an early metal's d and 0.7 for a metal's p."}, "notes": ["Our DFT code projects the states on free atoms' orbitals, made orthogonal by Löwdin's method, and our own script averages over energy, so counts and shares are approximate.", "A shell's centre is the mean energy of the middle 80% of its filled states, over all its element's atoms, and its marks are the means around their 10% and 90% points. Its count includes its share of the bonds, so a formally empty shell has one too.", "Energies are from the valence-band top, and states are counted down to −17 eV. A shell may have gaps between its marks, so its centre is a mean and needn't be a level. Weight in a distant band can pull a mark far out, and the centre too.", "The shares of the highest filled and the lowest empty state are means over any states that are degenerate with them. Those within 0.3 eV can differ, since a flatter band nearby can outweigh that state.", "The rest of the states lies in shells that aren't named, such as most elements' outer s, or in no orbital, as between the atoms. Most metals' empty p shells aren't projected on, so their neighbours' counts and shares take in part of that weight.", "These states are calculated without spin–orbit coupling, which would split Sb 5p.", "The remaining notes are on the crystal's structure and ground state.", "Without spin–orbit coupling, a narrow gap in r²SCAN+rVV10 of a compound of Sb, Te, Hg or Tl can be too wide as well as too narrow.", "With spin–orbit coupling a gap in r²SCAN+rVV10 is usually too narrow, so it needn't be nearer the real one than the gap without."], "structure": {"cell": {"a": 6.41, "c": 12.089}, "sites": [["Mg", "4a", 0, 0, 0], ["Ge", "4b", 0, 0, 0.5], ["Sb", "8d", 0.2717, 0.25, 0.125]], "relaxed_in": "r²SCAN+rVV10", "starting_structure": "a calculated one from the Alexandria database"}, "values": {"filled_shells": {"Ge 4s": {"electrons_per_atom": 1.4, "centre_eV": -9.21, "lower_mark_eV": -11.5, "upper_mark_eV": -5.8}, "Ge 4p": {"electrons_per_atom": 2.6, "centre_eV": null, "lower_mark_eV": null, "upper_mark_eV": -1.6}, "Sb 5s": {"electrons_per_atom": 1.7, "centre_eV": -9.14, "lower_mark_eV": -11.3, "upper_mark_eV": -5.1}, "Sb 5p": {"electrons_per_atom": 3.8, "centre_eV": -2.3, "lower_mark_eV": -5.3, "upper_mark_eV": -0.7}}, "shares_within_0.3_eV_of_the_valence_band_top_percent": {"Sb 5p": 88, "Ge 4p": 7, "Sb 5s": 1, "the rest": 4}, "shares_within_0.3_eV_of_the_conduction_band_bottom_percent": {"Sb 5p": 57, "Ge 4s": 22, "Sb 5s": 5, "Ge 4p": 5, "the rest": 12}, "shares_of_the_highest_filled_state_percent": {"Sb 5p": 91, "Ge 4p": 6, "the rest": 3}, "shares_of_the_lowest_empty_state_percent": {"Sb 5p": 31, "Sb 5s": 26, "Ge 4s": 24, "the rest": 19}}, "ground_state": {"method": "r²SCAN+rVV10", "program": "our DFT code", "energy_above_hull_meV_per_atom": 94, "magnetic_order": "none"}, "notes_on_the_results": {"notes": ["Part of Ge 4p lies far down, among the s bands, which pull its lower mark down to −9.4 eV, and can pull its centre too, which comes out at −3.98 eV, so neither is given as a value."]}, "run_times": {"this_property": ["Our DFT code, r²SCAN+rVV10 single point with density of states (8 atoms, 5×5×5 k-mesh, 10×10×10 k-mesh for the density of states): 26 s on 16 vCPUs (AMD EPYC)."]}}